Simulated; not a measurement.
{"formula": "KPb2Cl5", "space_group": "P2_1/c", "property": "the elastic constants, and the bulk, shear and Young's moduli", "method": {"name": "small strains, starting from the crystal as relaxed in PBE+D3", "program": "our DFT code", "run_in": "PBE+D3", "as_run": ["Our DFT code strained the relaxed crystal, in PBE+D3."], "in_general": "The cell is strained slightly along each independent direction, its atoms are relaxed, and the elastic constants are read from the stresses, in the ground state's own method and magnetic order. The moduli are Hill's means for a dense polycrystal at 0 K. They say how a perfect crystal gives at first, and nothing of when it yields or breaks. Our DFT code, VASP or ABINIT gives the forces and stresses, and our own scripts fit the constants to them. Outside our DFT code they also relax the atoms, and they correct VASP's stress for its cutoff."}, "notes": ["Our DFT code strained the relaxed crystal, in PBE+D3."], "structure": {"cell": {"a": 8.837, "b": 7.911, "c": 12.524, "beta": 90.01}, "sites": [["K", "4e", 0.0093, 0.0498, 0.3296], ["Pb", "4e", 0.2457, 0.5666, 0.4939], ["Pb", "4e", 0.5066, 0.0119, 0.3245], ["Cl", "4e", 0.0406, 0.1777, 0.0853], ["Cl", "4e", 0.2649, 0.6894, 0.7203], ["Cl", "4e", 0.2719, 0.1578, 0.8123], ["Cl", "4e", 0.2763, 0.5401, 0.9983], ["Cl", "4e", 0.4581, 0.1659, 0.0993]], "relaxed_in": "PBE+D3", "starting_structure": "a measured one from the Crystallography Open Database"}, "values": {"bulk_modulus_in_GPa": 26, "shear_modulus_in_GPa": 12, "Young's_modulus_in_GPa": 31}, "notes_on_the_results": {"notes": ["Elastic constants in GPa (atoms relaxed under strains of about 1%, x along a and y in the plane of a and b): C₁₁ = 44.0, C₁₂ = 20.1, C₁₃ = 20.8, C₂₂ = 36.4, C₂₃ = 16.5, C₃₃ = 38.4, C₄₄ = 12.7, C₅₅ = 12.1, C₆₆ = 15.3, C₁₅ = 0.9, C₂₅ = 0.1, C₃₅ = 0.1, C₄₆ = 0.1.", "A polycrystal, by Hill's mean: bulk modulus 25.7 GPa, shear modulus 12.0 GPa, Young's modulus 31.1 GPa, Poisson's ratio 0.30."]}, "run_times": {"this_calculation": ["Our DFT code, PBE+D3 relaxation in a fixed cell for the elastic constants, 9 runs (32 atoms, 24 k-points): from 8 s (1 step) to 61 s (5 steps) on 16 vCPUs, summing to 5.9 min."]}}